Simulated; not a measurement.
{"formula": "LiTl3Ce2Se6", "space_group": "C2/m", "property": "electric field gradients and quadrupole couplings", "method": {"name": "r²SCAN+rVV10", "program": "dft", "known_error": "In our tests on 74 crystals, 83 quadrupole couplings of various elements lay typically 10% from the measured ones, and within 25% four times in five, though small ones can be far off."}, "notes": ["The gradients are for atoms at rest. Vzz is the tensor's principal value of largest size. A coupling is the size of eQVzz/h, for the isotope's tabulated quadrupole moment Q (Stone, IAEA, INDC(NDS)-0833, 2021). A site's number counts its element's sites in the structure's order.", "Spin–orbit coupling is left out, which can move the gradients at and beside Tl and Ce. In our tests it moved some heavy elements' by next to nothing, and Bi's in Bi₂Se₃ by over half.", "We haven't compared a gradient at Tl1 and Tl2 with measurement, so the known error doesn't cover it.", "The remaining notes are on the crystal's structure and ground state.", "r²SCAN leaves the 4f electron of trivalent Ce at the Fermi level, which can make an insulator a metal. A partly filled 4f shell has several states in r²SCAN, and a calculation can end in one that is up to 0.1 eV per atom above the lowest.", "Without spin–orbit coupling, a narrow gap in r²SCAN+rVV10 of a compound of Sb, Te, Hg or Tl can be too wide as well as too narrow."], "caution": "Some of these results are doubtful; see the notes after them.", "structure": {"cell": {"a": 7.212, "b": 12.51, "c": 7.948, "beta": 107.36}, "sites": [["Li", "2a", 0, 0, 0], ["Tl", "2d", 0, 0.5, 0.5], ["Tl", "4h", 0, 0.162, 0.5], ["Ce", "4g", 0, 0.3329, 0], ["Se", "4i", 0.2719, 0, 0.7985], ["Se", "8j", 0.2414, 0.1718, 0.2104]], "relaxed_in": "r²SCAN+rVV10", "starting_structure": "a calculated one from the Alexandria database"}, "values": {"sites": {"Li": {"Vzz_1e21_V_per_m2": -0.02, "asymmetry": 0.8, "Vzz_axis": "at 14° to its shortest bond (to Se)", "isotope": "7Li", "quadrupole_coupling_size_MHz": 0.019, "highest_NQR_line_MHz": 0.01}, "Tl1": {"Vzz_1e21_V_per_m2": -7.46, "asymmetry": 0.19}, "Tl2": {"Vzz_1e21_V_per_m2": -6.22, "asymmetry": 0.37}, "Ce": {"Vzz_1e21_V_per_m2": null}, "Se1": {"Vzz_1e21_V_per_m2": 4.49, "asymmetry": 0.57}, "Se2": {"Vzz_1e21_V_per_m2": 4.54, "asymmetry": 0.63}}}, "ground_state": {"method": "r²SCAN+rVV10", "program": "dft", "energy_above_hull_meV_per_atom": 24, "magnetic_order": "none"}, "notes_on_the_results": {"notes": ["In 10²¹ V/m², Vzz comes out as +3.61 (asymmetry 0.03) at Ce. That isn't given as a value, since the f shell may be partly filled, and this calculation can't be relied on for which of its orbitals are filled.", "Where the asymmetry is near 1, Vzz's sign and axis say little.", "The remaining notes are on the crystal's structure and ground state.", "Its Ce comes out tetravalent, with no moment, which is doubtful in a compound without N, O, F or Cl: in our tests Ce was trivalent in all 30 such compounds that had a gap and a measured structure, though most of their formulas ask for that. So the real crystal, if it exists, may have moments on Ce, and then a narrower gap or none, whatever the method's usual error."]}, "run_times": {"this_property": ["r²SCAN+rVV10 single point with electric field gradients (12 atoms, 108 k-points): 31 s on 16 vCPUs (AMD EPYC)."]}}